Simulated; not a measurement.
{"formula": "Y4Al2O9", "space_group": "P2_1/c", "property": "refractive index and optical absorption", "method": {"name": "r²SCAN by independent particles, moved to HSE06's gap, without excitons, local fields, phonons or spin–orbit coupling", "program": "dft", "known_error": "In our tests on 54 crystals with direct gaps over 1.2 eV, it missed the refractive index measured below the gap by 3% on average, while Abbe numbers were about a quarter too high, and absorption near the edge was often only half the measured."}, "notes": ["The onsets share the error of HSE06's gap. In our tests on 19 crystals other than halides to which it gave over 6 eV, HSE06 missed the measured gap, mostly an edge of absorption, by 0.65 eV on average, and was usually too narrow.", "The remaining notes are on the crystal's structure and ground state.", "The gap in r²SCAN is typically 20 to 30% too narrow, by our tests."], "values": {"refractive_index_at_long_wavelengths": 1.81, "electronic_permittivity": 3.27, "refractive_index_at_589_nm": 1.83, "refractive_index_at_589_nm_by_polarisation": {"at 4° from c": 1.82, "along b": 1.83, "nearly perpendicular to the bc plane": 1.84}, "birefringence_at_long_wavelengths": 0.02, "birefringence_at_589_nm": 0.021, "abbe_number": 50, "onset_of_direct_absorption_at_1_per_μm_eV": 6.17, "onset_above_band_gap_eV": 0.13, "onset_of_direct_absorption_at_10_per_μm_eV": 6.86, "direct_absorption_at_589_nm_per_μm": 0, "efficiency_of_an_ideal_solar_cell_0.5_μm_thick_by_direct_absorption_percent": 0.0}, "measured": ["Measured on Y4Al2O9 (phase not stated): refractive index 1.76 (sputtered film, middle of transparent range).", "Measured on Y4Al2O9 (phase not stated): refractive index 1.76 (sputtered film, visible range)."], "structure": {"cell": {"a": 7.373, "b": 10.47, "c": 11.136, "beta": 108.53}, "sites": [["Y", "4e", 0.0232, 0.0956, 0.3064], ["Y", "4e", 0.1624, 0.621, 0.5845], ["Y", "4e", 0.3394, 0.1272, 0.9382], ["Y", "4e", 0.476, 0.6098, 0.2146], ["Al", "4e", 0.217, 0.1798, 0.6277], ["Al", "4e", 0.3459, 0.6777, 0.886], ["O", "4e", 0.0738, 0.2349, 0.4807], ["O", "4e", 0.0777, 0.506, 0.3932], ["O", "4e", 0.2115, 0.0171, 0.653], ["O", "4e", 0.2107, 0.7366, 0.2526], ["O", "4e", 0.2309, 0.2387, 0.2687], ["O", "4e", 0.304, 0.5185, 0.8389], ["O", "4e", 0.3628, 0.731, 0.0378], ["O", "4e", 0.4334, 0.2391, 0.6163], ["O", "4e", 0.436, 0.5074, 0.608]], "relaxed_in": "r²SCAN", "starting_structure": "a measured one from the Crystallography Open Database"}, "ground_state": {"method": "r²SCAN", "program": "dft", "energy_above_hull_meV_per_atom": 20, "magnetic_order": "none"}, "notes_on_the_results": {"notes": ["Every transition is moved up by 1.00 eV, which makes the least direct gap 6.09 eV, as in HSE06. The band gap in HSE06 is 6.04 eV, and without phonons nothing is absorbed between the two.", "The transition across r²SCAN's least direct gap, at Γ, is allowed: its Kane energy 2|p|²/m is 1.23 eV, as a mean over polarisations. That is summed over the 2 transitions within about 0.03 eV of the lowest. Another strong transition lies only 0.09 eV higher, and isn't counted.", "Some polarisation reaches 1 per μm at 6.12 eV, and at 6.32 eV all of them do, a spread of 0.20 eV. The first polarisation lies at 22° from a and the last along b, 90° apart.", "Up to 13 eV, the mean ε₂, smoothed, has a peak of 5.1 at 10.3 eV."]}, "run_times": {"this_property": ["HSE06 single point with band energies (60 atoms, 6 k-points, bands at 1 k-point): 2.1 min on 32 vCPUs (Intel Xeon).", "r²SCAN single point with independent-particle optics, 2 runs (60 atoms, 24 k-points): 72 s (1 k-point for the optics, 191 empty bands) and 25 min (255 empty bands) on 16 vCPUs (AMD EPYC).", "Together these used 8.1 vCPU-hours."]}}